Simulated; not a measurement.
{"formula": "KZnCrF6", "space_group": "P-31c", "property": "lattice thermal conductivity", "of": {"temperature_K": 300}, "method": {"name": "the phonons' Boltzmann equation with three-phonon, four-phonon and isotope scattering but none by spins, and wave-like tunnelling between branches, on forces from r²SCAN+U", "program": "The DFT code, phono3py 4.13 and FourPhonon 1.3, with our own scripts for the force constants", "known_error": "In our test of r²SCAN near 300 K on 44 crystals that are bonded in three dimensions, it lay typically 13% above single crystals' measured values and 50% above polycrystals', and one in ten was off by a factor of 2. None of those was a metal or a magnet, or held hydrogen."}, "notes": ["The crystal is taken as perfectly ordered, and any mixing of its elements on one kind of site, as in a solid solution, would usually lower the conductivity, and greatly if their masses differ widely.", "The conductivity is a mean over directions, for the perfect lattice as it is at 0 K, whether or not that survives to this temperature.", "The force constants were fitted to the forces in 78 randomly displaced supercells, with Born charges found by perturbation theory with PBEsol+U, on the crystal as relaxed in that, with a U of 2.8 eV on Cr.", "The forces are those of the ferromagnetic state that was calculated, at 0 K. Heat that the spins carry is left out, and so is their scattering of phonons. That scattering would lower the lattice's part, above all where the spins are disordered. In our test at 300 K, MnF₂, MnO and MnTe, and NiO and Fe₂O₃ with a U, came out at 0.7 to 1.4 times their measured conductivities, but Cr₂O₃ at 3.4 times.", "The strongest bonds set the cubic forces' share, which says little of a loosely held atom.", "The carriers' medians are weighted by the heat that each mode carries, and that of the free path needn't be the product of the other two. These medians follow whichever modes still carry the heat, so more scattering can raise them.", "The carriers' speed along a direction is only its part that way, and the figures that name no direction are of the mean.", "Branches are counted from the lowest at each wavevector.", "The phonons' mesh has 405 wavevectors, and a listed mode's share of the heat is that of all its equivalent wavevectors together. The modes nearest Γ also stand for the longer waves that the mesh misses, so their shares, and those of the lowest frequencies, depend on the mesh.", "Tunnelling between branches is in the conductivity, and is left out of the shares of the heat and of the medians.", "The heat capacity and the diffusivity too are the vibrations' alone.", "Wavevectors q are in the reciprocal axes of the conventional cell.", "The remaining notes are on the crystal's structure and ground state.", "In our tests on five chlorides and bromides, the gap in r²SCAN with a U was up to 1.5 eV too narrow. We have tested no fluoride, whose gap may be several eV too narrow.", "r²SCAN+U can choose the wrong magnetic order, or give one to a crystal that really has none."], "caution": "Some of these results are doubtful; see the notes after them.", "values": {"conductivity_W_per_m_K": 2.1, "conductivity_by_axis_W_per_m_K": {"a": 2.7, "b": 2.7, "c": 0.96}, "isotopically_pure_conductivity_W_per_m_K": 2.1, "conductivity_in_100_nm_grains_W_per_m_K": 1.9, "conductivity_by_axis_within_one_100_nm_grain_W_per_m_K": {"a": 2.4, "b": 2.4, "c": 0.84}, "frequency_below_which_heat_is_carried_in_100_nm_grains_cm-1": {"50%": 59, "90%": 191}, "percent_of_heat_by_the_lowest_three_branches_in_100_nm_grains": 44, "lattice_thermal_diffusivity_mm2_per_s": 0.93, "isochoric_heat_capacity_MJ_per_m3_K": 2.3, "heat_carriers": {"median_free_path_nm": 9.0, "median_speed_km_per_s": 2.1, "median_lifetime_ps": 4.4, "percent_of_heat_capacity_that_carries_half_the_heat": 1.9}, "heat_carriers_along_the_best_direction": {"median_speed_km_per_s": 1.7, "median_lifetime_ps": 4.1, "percent_of_heat_capacity_that_carries_half_the_heat": 1.1}, "heat_carriers_along_the_worst_direction": {"median_speed_km_per_s": 1.3, "median_lifetime_ps": 5.7, "percent_of_heat_capacity_that_carries_half_the_heat": 0.62}, "frequency_below_which_heat_is_carried_cm-1": {"50%": 54, "90%": 183}, "percent_of_heat_by_frequency_cm-1": {"0 to 25": 12, "25 to 50": 32, "50 to 75": 22, "75 to 100": 12, "100 to 125": 6, "125 to 150": 3, "150 to 175": 2, "175 to 200": 3, "200 to 225": 3, "over 225": 5}, "percent_of_heat_by_branch": {"1": 14, "2": 17, "3": 18, "4": 12, "5": 9, "6": 9, "7 to 54": 22}, "modes_that_carry_the_most_heat": [{"branch": 3, "at": "q = (1/9, 0, 0)", "equivalent_wavevectors": 6, "frequency_cm-1": 42, "speed_km_per_s": 5.1, "lifetime_ps": 13, "percent_of_heat": 8.0}, {"branch": 4, "at": "q = (1/9, 0, 1/5)", "equivalent_wavevectors": 12, "frequency_cm-1": 46, "speed_km_per_s": 4.6, "lifetime_ps": 6.5, "percent_of_heat": 5.3}, {"branch": 2, "at": "q = (1/9, 0, 1/5)", "equivalent_wavevectors": 12, "frequency_cm-1": 24, "speed_km_per_s": 2.6, "lifetime_ps": 15, "percent_of_heat": 4.0}, {"branch": 1, "at": "q = (1/9, 0, 1/5)", "equivalent_wavevectors": 12, "frequency_cm-1": 21, "speed_km_per_s": 2.1, "lifetime_ps": 14, "percent_of_heat": 2.3}, {"branch": 2, "at": "q = (1/9, 0, 0)", "equivalent_wavevectors": 6, "frequency_cm-1": 22, "speed_km_per_s": 2.7, "lifetime_ps": 11, "percent_of_heat": 2.1}, {"branch": 1, "at": "q = (1/9, 0, 0)", "equivalent_wavevectors": 6, "frequency_cm-1": 16, "speed_km_per_s": 1.7, "lifetime_ps": 24, "percent_of_heat": 1.8}, {"branch": 6, "at": "q = (1/9, 1/9, 0)", "equivalent_wavevectors": 6, "frequency_cm-1": 71, "speed_km_per_s": 4.7, "lifetime_ps": 4.8, "percent_of_heat": 1.8}, {"branch": 2, "at": "q = (2/9, −1/9, 1/5)", "equivalent_wavevectors": 6, "frequency_cm-1": 33, "speed_km_per_s": 2.3, "lifetime_ps": 20, "percent_of_heat": 1.5}], "heat_capacity_weighted_anharmonic_linewidth_percent_of_frequency": 3.4, "cubic_forces_at_classical_thermal_displacements_percent_of_harmonic": 20, "four_phonon_percent_of_heat_carrying_phonons_scattering": 13, "tunnelling_percent_of_conductivity": 14}, "structure": {"cell": {"a": 5.266, "c": 11.407}, "sites": [["K", "2b", 0, 0, 0], ["Zn", "2c", "1/3", "2/3", 0.25], ["Cr", "2d", "2/3", "1/3", 0.25], ["F", "12i", 0.0168, 0.3802, 0.6563]], "relaxed_in": "r²SCAN+U (U = 1 eV on Cr)", "starting_structure": "a calculated one from the Alexandria database"}, "ground_state": {"method": "r²SCAN+U", "program": "dft", "energy_above_hull_meV_per_atom": 3, "magnetic_order": "ferromagnetic", "kind_of_order_is_decided_in_this_method": false}, "notes_on_the_results": {"notes": ["The conductivity would be 13% higher without four-phonon scattering, and unchanged in the relaxation-time approximation.", "Our own correction for the longest sound waves, which phono3py's mesh samples poorly, gives 10% of the conductivity.", "The grains' walls are taken to scatter every phonon. The conductivity in grains includes 0.30 W/(m K) of tunnelling, which was calculated again with the walls' scattering added to the modes' widths. The values by axis within one grain include tunnelling.", "Tunnelling isn't calculated again for the mean values without four-phonon scattering and with one isotope of each element, but is held at 0.30 W/(m K).", "By the fitted force constants, the lowest optical mode at Γ is 46 cm⁻¹, moving the atoms mostly perpendicular to c, with 50% of its kinetic energy on F, 28% on Zn and 22% on Cr; and the lowest mode of the waves that double the cell, at A, is 31 cm⁻¹, moving the atoms mostly perpendicular to c, with 45% of its kinetic energy on F, 26% on Zn and 20% on Cr. Under 40 cm⁻¹ the fit can be off by tens of cm⁻¹, and can hide a weak instability. A mode can be low because its atoms are heavy, so these shares needn't show which atom is held most loosely.", "A separate calculation of its harmonic spectrum, by frozen waves, found no imaginary mode at its own wavevectors.", "The remaining notes are on the crystal's structure and ground state.", "The magnetic order is undecided, since the lowest states are too close to rank with confidence."]}, "run_times": {"this_property": ["Drawing of randomly displaced supercells: 2 s on 4 vCPUs (AMD EPYC).", "r²SCAN+U single point, 82 runs (spin-polarised): from 7 s (54 atoms, 4 k-points) to 97 s (90 atoms, 6 k-points) on 16 vCPUs, summing to 38 min.", "PBEsol+U single point, 2 runs (18 atoms, spin-polarised): 12 s (48 k-points) and 26 s (196 k-points) on 4 vCPUs (Intel Xeon).", "PBEsol+U relaxation (18 atoms, 48 k-points, spin-polarised, 4 steps): 7 s on 16 vCPUs (Intel Xeon).", "PBEsol+U single point with band energies, 2 runs (18 atoms, 196 k-points, spin-polarised): 11 s (bands at 31 k-points) and 16 s (bands at 37 k-points) on 16 vCPUs (Intel Xeon).", "PBEsol+U DFPT permittivity and Born charges with their ground state (18 atoms, 48 k-points, further k-points of its own for the field's response, spin-polarised): 37 s on 16 vCPUs (Intel Xeon).", "phono3py and FourPhonon, phonon Boltzmann transport with three-phonon scattering and randomly sampled four-phonon processes, after a fit of force constants to given forces (18 atoms, 405 three-phonon q-points): 4.2 min on 16 vCPUs (AMD EPYC).", "Together these used 12 vCPU-hours."]}}